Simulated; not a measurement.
{"formula": "CaZrV2O8", "space_group": "I-4m2", "property": "point defect", "of": {"defect": "Ca on Zr's site"}, "method": {"name": "HSE06 supercell at one k-point, with the atoms held where r²SCAN left them after a search in PBEsol, and corrected for its size", "program": "VASP 6.6.1, with our DFT code for the band gap and the permittivities, and pydefect 0.10.1 for the correction", "known_error": "This sort of defect wasn't checked systematically, but donors' levels deeper than 0.1 eV were 0.3 eV from measured ones on average, and anion vacancies' 0.5 eV; it binds localised holes less deeply than our study in r²SCAN, by up to 2 eV in the widest gaps."}, "notes": ["Charges from 0 to −2 were calculated, in a supercell of 72 atoms whose images lie 9.9 Å apart. There, at one mean-value k-point, away from Γ, VASP relaxed nine defect structures with PBEsol, and then, with r²SCAN, the best at each charge that the defect held. A relaxation stops, often at its first step in the second functional, once it is predicted to gain under 4 meV more in the first or 8 meV in the second, and that gain is counted. One that runs out of steps may have up to 50 meV left. The size correction (after Kumagai and Oba) uses a static permittivity of 13 to 21 by axis.", "This Ca has no valence electron left to give once the defect's charge is −2, so at 0 the further holes are on the host's atoms. Only the nearest neighbours are listed, so longer bonds may be left out.", "In such a compound of V, HSE06's gap may be too wide as well as too narrow, and the levels' depths err with it.", "The remaining notes are on the crystal's structure and ground state.", "In our tests on thirteen oxides of pentavalent V, the gap in r²SCAN was from 13% narrower than the measured one to 30% wider, and more often wider."], "caution": "Some of these results are doubtful; see the notes after them.", "values": {"host_band_gap_eV": 3.98, "stable_charges": [0, -1, -2], "further_charges_may_be_stable": true, "transition_levels": [{"charges": "0/-1", "above_valence_band_eV": null, "below_conduction_band_eV": null}, {"charges": "-1/-2", "above_valence_band_eV": 0.86, "below_conduction_band_eV": 3.12}]}, "structure": {"cell": {"a": 7.011, "c": 6.143}, "sites": [["Ca", "2a", 0, 0, 0], ["Zr", "2c", 0, 0.5, 0.25], ["V", "2b", 0, 0, 0.5], ["V", "2d", 0, 0.5, 0.75], ["O", "8i", 0.1964, 0, 0.6649], ["O", "8i", 0.3219, 0, 0.0612]], "relaxed_in": "r²SCAN", "starting_structure": "a calculated one from the Materials Project"}, "ground_state": {"method": "r²SCAN", "program": "our DFT code", "energy_above_hull_meV_per_atom": 0, "magnetic_order": "none"}, "notes_on_the_results": {"notes": ["VASP then ran HSE06 on three of the defect's structures and on the perfect cell, with the atoms held. Those are the states that were stable in r²SCAN or might become so, and the hybrid hasn't tested any other charge. The valence-band top is the perfect cell's highest level, moved by r²SCAN's step from its k-point to the true top, and the gap of 4.0 eV is HSE06's by our DFT code.", "A carrier that is widely spread in r²SCAN isn't shown to be localised in the hybrid. In so small a cell its exchange with itself and the size correction then make its level too deep, so that isn't settled. In our tests such acceptors came out 0.15 to 0.35 eV deeper than measured.", "As the Fermi level rises through the gap, the defect's charge goes from 0 to −1, then −2. (0/−1) isn't settled, and came out 0.02 eV above the valence-band top and 3.96 eV below the conduction-band bottom. (−1/−2) lies 0.86 eV above the valence-band top and 3.12 eV below the conduction-band bottom. No positive state was found to be stable in the gap.", "Counting from the valence-band top, the study from r²SCAN's energies, in the same gap, has (0/−1) not settled; (−1/−2) at 1.12 eV. That study's energy at a charge of −1 isn't plain r²SCAN's, whose self-interaction tends to spread a carrier. The trapped hole's energy is taken from its orbital, as calculated in the same structure without that carrier.", "At a charge of −2, it has 8 O at 2.34 to 2.49 Å, where Zr had 8 O at 2.19 to 2.28 Å. At a charge of −1, with one unpaired electron and 87% of the atoms' spin on two O and one V, it has 8 O at 2.32 to 2.61 Å, where Zr had 8 O at 2.19 to 2.28 Å. At a charge of 0, it has 8 O at 2.20 to 2.48 Å, where Zr had 8 O at 2.19 to 2.28 Å, and lies 0.3 Å off the site, and two O have formed a bond of 1.49 Å.", "At a charge of 0, HSE06 leaves a force of 1.4 eV/Å, net of any in the perfect cell, on an atom, so that state might gain up to some tenths of an eV by relaxing. With self-interaction taken out, the study in r²SCAN traps a hole 1.12 eV from the valence-band top, at a charge of −1. Methods can differ by half an eV or more on such a carrier, even on one structure.", "No run was made at a positive charge, since the search stops where PBEsol shows no level of the defect's own for more holes, so such a state isn't ruled out."]}, "run_times": {"this_property": ["Our DFT code, r²SCAN single point (12 atoms, 4×4×4 k-mesh): 4 s on 4 vCPUs (AMD EPYC 9R45).", "Our DFT code, HSE06 single point with band energies (12 atoms, 4×4×4 k-mesh, bands at 1 k-point): 28 s on 16 vCPUs (AMD EPYC).", "Our DFT code, r²SCAN single point with band energies (12 atoms, 5×5×5 k-mesh, bands at 4 k-points): 8 s on 4 vCPUs (AMD EPYC).", "Our DFT code, r²SCAN DFPT Γ-point phonons, permittivity and Born charges with their ground state (12 atoms, 5×5×5 k-mesh, further k-points of its own for the field's response): 1.8 min on 4 vCPUs (Intel Xeon Platinum 8488C).", "pydefect, finite-size charge corrections, 14 runs: 2 to 4 s each on 4 vCPUs, summing to 34 s.", "Its runs, timed or not, include those on the perfect crystal, and the semilocal search for the defect's structures."]}}